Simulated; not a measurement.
{"fragment": "CHCCCH", "formula": "C4H2", "face": "Ir(100)", "about": "Part of a network of reactions for the thermal atomic layer deposition of Ir on itself. The slab was cut from the crystal at rev-vdW-DF2's lattice (a = 3.859 Å), and is 7.7 Å thick, with its lowest 60% of atoms held. In rev-vdW-DF2 its surface energy is 22% above that of the lowest face that was tried, (111). In rev-vdW-DF2's tests of this slab with Cl, CO and an adatom, a finer k-mesh than the energies' moved an energy of adsorption by up to 0.009 eV (0.5%), a wider cell (where the site was the same) by 0.02 eV (0.9%), and more held layers by 0.06 eV (3.3%), where the percentages are of those energies' mean size. This face is as it was cut. A real clean Ir(100) takes on a denser, nearly hexagonal top layer, which many adsorbates undo, and which wasn't calculated.", "method": "Plane-wave PAW DFT. rev-vdW-DF2 made the structures and vibrations, from starts that learned potentials proposed, and r²SCAN+rVV10, optB88-vdW and RPBE are single points on those structures. optB88-vdW is close kin to rev-vdW-DF2, so their agreement shows little, and RPBE has no dispersion, so it binds large fragments too weakly. A star marks what is adsorbed. Each fragment is alone in its cell on a clean face, where a film that grows is crowded and rough. Energies are electronic, with no zero-point energy unless they say so. The slab is Ir80, with its lowest 48 atoms held, in a cell of 1.19 nm² by 22.5 Å, with a dipole correction. Its k-mesh is 2×2 shifted for structures and 3×3 shifted for energies, which are extrapolated from a Gaussian smearing of 0.2 eV. Each energy had a search for lower electronic states. rev-vdW-DF2's also tested for a magnet, and the other methods have spin only where it found one. Free molecules and solids were relaxed in rev-vdW-DF2 too, in cells and meshes of their own, and each method has one cutoff for them and the slab. Atoms count as bonded within 1.22 times the sum of their covalent radii plus 0.1 Å, and hollows of different stacking aren't told apart. Wavenumbers are with the slab held still, so by the reduced mass the stretch of a bond to one of its atoms is too low, by up to about half where that atom is much the lighter.", "search": "The learned potential PET-MAD relaxed 112 starts, which were made by docking it at random sites. It then tried 64 changes to the lowest. Another learned potential relaxed 144 more starts. DFT relaxed 2 of the proposed structures.", "known_errors": ["Against 9 binding energies of H, O and small molecules on Ru, Rh and Ir, derived from measurements, the mean absolute error was 0.33 eV (29% of the mean size) in rev-vdW-DF2, 0.49 (43%) in r²SCAN+rVV10, 0.33 (29%) in optB88-vdW and 0.29 (25%) in RPBE. In rev-vdW-DF2, all of them were too strong. RPBE's error is mostly that of NH₃ and two alkanes, which it binds too weakly or not at all. In rev-vdW-DF2, 7 differences between them of over 0.2 eV (0.61 on average) were 25% off, and 100% had the right sign. So rev-vdW-DF2 missed our pass mark (0.2 eV and 25%, with differences under 50% off and 85% right in sign). Trends between faces are barely tested. No measured case had a halogen, a precursor or a large ligand, or was on Mo or a compound.", "A random 75 early fragments were searched again, about three times as hard and from another seed. In rev-vdW-DF2 that found a state over 0.1 eV lower (3% of a mean formation energy) in 6 of them, by at most 0.8 eV. The larger ones among them had had about 50 to 65 starts on PET-MAD, where later ones have 112."], "first_starts_that_became_something_else_on_PET-MAD": {"CHCCC* + H*": 4, "CHCCHC*": 3}, "adsorption_energy_eV": {"reaction": "CHCCCH(g) → CHCCCH*", "rev-vdW-DF2": -5.17, "r²SCAN+rVV10": -5.7, "optB88-vdW": -4.83, "RPBE": -3.9, "range": "1.80 eV, 37% of their mean size (0.87 eV without RPBE)", "signs": "agree"}, "formation_energy_eV": {"reaction": "4 CH4(g) → CHCCCH* + 7 H2(g)", "rev-vdW-DF2": 3.68, "r²SCAN+rVV10": 4.03, "optB88-vdW": 3.88, "RPBE": 5.11, "range": "1.43 eV, 34% of their mean size (0.35 eV without RPBE)", "signs": "agree"}, "desorption": {"about": "Whole, by detailed balance with an ideal gas, assuming that every collision sticks with no barrier, on 15 sites a nm². It may react sooner. The adsorbate's atoms vibrate harmonically on a rigid slab, with imaginary modes and those under 50 cm⁻¹ raised to that, which understates the entropy of what is loosely bound.", "°C": [200, 300, 400], "rev-vdW-DF2_zero_point_change_on_adsorbing_eV": 0.05, "free_energy_of_adsorption_at_10_Pa_eV": {"rev-vdW-DF2": [-3.8, -3.51, -3.22], "r²SCAN+rVV10": [-4.33, -4.04, -3.75], "optB88-vdW": [-3.46, -3.17, -2.88], "RPBE": [-2.53, -2.24, -1.95]}, "log10_rate_constant_per_s": {"rev-vdW-DF2": [-36.4, -26.8, -20.1], "r²SCAN+rVV10": [-42.1, -31.5, -24.1], "optB88-vdW": [-32.8, -23.9, -17.6], "RPBE": [-22.9, -15.7, -10.6], "range": [19.2, 15.8, 13.5], "range_without_RPBE": [9.3, 7.6, 6.5]}}, "in_rev-vdW-DF2": {"bonded": "C to 2 Ir (×4)", "bonds_to_the_slab_Å": {"C1–Ir(s)": [2.12, 2.12], "C3–Ir(s)": [2.15, 2.15], "C4–Ir(s)": [2.15, 2.15], "C5–Ir(s)": [2.12, 2.12]}, "own_bonds_Å": {"C1–H2": 1.1, "C1–C3": 1.43, "C3–C4": 1.35, "C4–C5": 1.43, "C5–H6": 1.1}, "bader_charge_e": -0.56, "bader_charges_e": {"C1": -0.15, "H2": 0.09, "C3": -0.22, "C4": -0.22, "C5": -0.15, "H6": 0.09}, "work_function_eV": {"clean": 5.81, "with_it": 5.25}, "d_band_centre_of_the_bonded_atoms_when_clean_eV": -2.02, "largest_move_of_a_slab_atom_Å": 0.1, "wavenumbers_cm-1": "249 261 333 365 386 397 426 549 555 680 719 721 1057 1059 1096 1633 3016 3017", "poses_and_their_eV_above_it_on_the_structures_mesh": [["C to 2 Ir (×4)", 0.0], ["C to 2 Ir (×4)", 0.37]], "structure_Å": "C1 0.00 0.00 1.58; H2 0.00 -0.51 2.55; C3 0.00 1.43 1.52; C4 0.00 2.79 1.52; C5 0.00 4.22 1.58; H6 0.00 4.73 2.55; Ir(s) 1.35 -0.63 0.07; Ir(s) -1.36 -0.63 0.07; Ir(s) 1.43 2.11 0.07; Ir(s) -1.43 2.11 0.07; Ir(s) 1.35 4.85 0.07; Ir(s) -1.36 4.85 0.07"}, "run_times": ["a search for a fragment's poses with the learned potential PET-MAD (86 atoms): 719 s on 16 vCPUs (Intel Xeon).", "relaxations with a learned potential, and not DFT (86 atoms): 17 s on one shared H100.", "rev-vdW-DF2 relaxation of a slab, 3 runs (80 to 86 atoms): 58 to 199 s each on 16 vCPUs (AMD EPYC, Intel Xeon).", "rev-vdW-DF2 single point on a slab, with a search for lower electronic states, 3 runs (80 to 86 atoms): 42 to 1,091 s each on 16 vCPUs (AMD EPYC, Intel Xeon).", "r²SCAN+rVV10 single point on a slab, with a search for lower electronic states, 2 runs (80 to 86 atoms): 184 to 467 s each on 16 vCPUs (AMD EPYC, Intel Xeon).", "optB88-vdW single point on a slab, with a search for lower electronic states, 2 runs (80 to 86 atoms): 76 to 99 s each on 16 vCPUs (AMD EPYC, Intel Xeon).", "RPBE single point on a slab, with a search for lower electronic states, 2 runs (80 to 86 atoms): 84 to 91 s each on 16 vCPUs (Intel Xeon).", "rev-vdW-DF2 force constants of an adsorbate by finite differences in the DFT code (86 atoms): 644 s on 16 vCPUs (AMD EPYC)."]}